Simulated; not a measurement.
{"formula": "V3Ir4Zn", "space_group": "P4/mmm", "property": "a calculation that gave no result", "of": {"calculation": "small strains"}, "method": {"name": "small strains, for the crystal as relaxed in r²SCAN", "program": "The DFT code for the ground state"}, "notes": ["The remaining notes are on the crystal's structure and ground state.", "r²SCAN can give a metal moments that are too large, or that the real one lacks, and can choose the wrong order."], "caution": "The crystal's structure or ground state is in some doubt; see the notes after the results.", "structure": {"cell": {"a": 2.794, "c": 14.092}, "sites": [["V", "1a", 0, 0, 0], ["V", "2g", 0, 0, 0.2551], ["Ir", "2h", 0.5, 0.5, 0.1246], ["Ir", "2h", 0.5, 0.5, 0.3719], ["Zn", "1b", 0, 0, 0.5]], "relaxed_in": "r²SCAN", "starting_structure": "a calculated one from the Alexandria database"}, "ground_state": {"method": "r²SCAN", "program": "dft", "energy_above_hull_meV_per_atom": 25, "magnetic_order": "antiferromagnetic", "kind_of_order_is_decided_in_this_method": false}, "notes_on_the_results": {"notes": ["A strained cell's electrons did not reach self-consistency.", "The remaining notes are on the crystal's structure and ground state.", "The magnetic order is undecided, since the lowest states are too close to rank with confidence.", "In its magnetic order, a distortion strains the crystal by up to 0.2% and shifts atoms by up to 0.03 Å, which is averaged out in the structure that is given."]}, "run_times": {"this_calculation": ["r²SCAN relaxation in a fixed cell for the elastic constants, 5 runs (32 atoms, 340 k-points, spin-polarised): from 2.5 min (5 steps) to 6.0 min (6 steps) on 16 vCPUs, summing to 21 min.", "r²SCAN relaxation in a fixed cell for the elastic constants, with its SCF unconverged, 4 runs (32 atoms, 340 k-points, spin-polarised): from 54 min to 2.4 h (both of those: 7 steps) on 16 vCPUs, summing to 6.3 h.", "Together these used 107 vCPU-hours."]}}